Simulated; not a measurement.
{"material": "NiAl(110) on HfSi(210) (FeB structure)", "family": "metal films on silicides and a germanide", "design": {"metal": "NiAl(110)", "substrate": "HfSi(210)"}, "interface": "NiAl(110) on HfSi(210) (FeB structure)", "metal_structure": "caesium chloride", "model": "A clean film on a clean face, at 0 K. It is strained to a common cell with at least six of its atoms to a layer, and never to a smaller one or a multiple of that, even where the two lattices match, so it usually meets the face at many different sites. The work of adhesion is the work to part them, or twice the metal's surface energy if that is less. The contact angle follows from it by the Young–Dupré equation.", "method": "r²SCAN+rVV10 with PAW at 450 eV, in the DFT code. The learned potential PET-MAD searched for the face's reconstruction and the film's placing, and DFT relaxed the lowest that it found, with the ceramic's lower half held and the film's outer layers rigid. There is no dipole correction. Each material's crystal and surface energy, and an insulator's band edges, were calculated once beforehand, and aren't among this design's timed runs.", "check_against_measurements": {"summary": "No measurement of wetting was found for these crystals, so the values are unchecked. On insulating oxides and halides, the same method's changes were 0.73 J/m² off, against 0.84 for predicting none.", "properties": {}}, "warnings": ["The film is perfectly ordered, and none of its elements is let gather at a face. Its contact angle is only formal."], "work_of_adhesion_J_per_m2": 2.8, "work_to_part_J_per_m2": 2.8, "work_to_part_before_sides_relax_J_per_m2": 3.6, "work_to_part_by_PET_MAD_J_per_m2": 2.41, "given_back_as_sides_relax_J_per_m2": {"film": 0.6, "ceramic": 0.2}, "contact_angle_degrees": 66, "metal_surface_energy_J_per_m2": 2.0, "ceramic_surface_energy_mean_of_both_faces_J_per_m2": 1.83, "first_layer_above_highest_ceramic_atom_angstrom": 1.78, "first_layer_to_nearest_ceramic_atom": {"Al–Si": {"least_angstrom": 2.38, "mean_angstrom": 2.75, "film_atoms": 9, "film_atoms_near_the_least": 4, "near_means_within_angstrom": 0.35}, "Al–Hf": {"least_angstrom": 2.68, "mean_angstrom": 2.96, "film_atoms": 9, "film_atoms_near_the_least": 6, "near_means_within_angstrom": 0.35}, "Ni–Si": {"least_angstrom": 2.24, "mean_angstrom": 2.52, "film_atoms": 9, "film_atoms_near_the_least": 7, "near_means_within_angstrom": 0.35}, "Ni–Hf": {"least_angstrom": 2.51, "mean_angstrom": 2.83, "film_atoms": 9, "film_atoms_near_the_least": 4, "near_means_within_angstrom": 0.35}}, "in_the_top_angstrom_of_a_cell_of_the_bare_face": "4 Si and 4 Hf", "area_angstrom2": 106.2, "film_principal_strains": [0.0538, -0.0305], "angle_as_laid_between_film_shortest_in_plane_bond_and_face_shortest_repeat_degrees": 0.0, "k_mesh": [5, 2, 1], "crystals": ["HfSi is indexed in Pnma, with a = 6.851 Å, b = 3.763 Å, c = 5.215 Å, as DFT relaxed it. It started from the Crystallography Open Database's entry 1538648, which PET-MAD relaxed first.", "NiAl is indexed in Pm-3m, with a = 2.857 Å, as DFT relaxed it. It started from the Crystallography Open Database's entry 9008802, which PET-MAD relaxed first."], "structure_relaxed_by_PET_MAD": {"cell_angstrom": [[0.0, 5.215, 0.0], [-20.356, 0.0, 0.0], [0.0, 0.0, 27.67]], "elements": ["Si", "Si", "Si", "Si", "Hf", "Hf", "Hf", "Hf", "Hf", "Hf", "Hf", "Hf", "Si", "Si", "Si", "Si", "Si", "Si", "Si", "Si", "Hf", "Hf", "Hf", "Hf", "Hf", "Hf", "Hf", "Hf", "Si", "Si", "Si", "Si", "Si", "Si", "Si", "Si", "Hf", "Hf", "Hf", "Hf", "Hf", "Hf", "Hf", "Hf", "Si", "Si", "Si", "Si", "Si", "Si", "Si", "Si", "Hf", "Hf", "Hf", "Hf", "Hf", "Hf", "Hf", "Hf", "Si", "Si", "Si", "Si", "Al", "Al", "Al", "Al", "Al", "Al", "Al", "Al", "Al", "Ni", "Ni", "Ni", "Ni", "Ni", "Ni", "Ni", "Ni", "Ni", "Al", "Al", "Al", "Al", "Al", "Al", "Al", "Al", "Al", "Ni", "Ni", "Ni", "Ni", "Ni", "Ni", "Ni", "Ni", "Ni", "Al", "Al", "Al", "Al", "Al", "Al", "Al", "Al", "Al", "Ni", "Ni", "Ni", "Ni", "Ni", "Ni", "Ni", "Ni", "Ni", "Al", "Al", "Al", "Al", "Al", "Al", "Al", "Al", "Al", "Ni", "Ni", "Ni", "Ni", "Ni", "Ni", "Ni", "Ni", "Ni"], "positions_angstrom": [[-3.288, 1.847, 5.501], [-13.466, 1.847, 5.501], [-8.377, 0.76, 5.5], [-18.555, 0.76, 5.5], [-0.654, 1.968, 5.914], [-10.832, 1.968, 5.914], [-5.743, 0.638, 5.914], [-15.921, 0.638, 5.914], [-2.696, 4.55, 6.354], [-12.874, 4.55, 6.354], [-7.785, 3.272, 6.354], [-17.963, 3.272, 6.354], [-5.093, 3.299, 6.201], [-15.271, 3.299, 6.201], [-10.182, 4.522, 6.202], [-0.004, 4.522, 6.202], [-6.068, 1.926, 8.158], [-16.246, 1.926, 8.158], [-0.979, 0.681, 8.158], [-11.157, 0.681, 8.158], [-8.472, 0.647, 8.307], [-18.65, 0.647, 8.307], [-3.383, 1.96, 8.307], [-13.561, 1.96, 8.307], [-5.453, 4.559, 8.819], [-15.63, 4.559, 8.819], [-0.364, 3.264, 8.819], [-10.542, 3.264, 8.819], [-7.851, 3.334, 8.979], [-18.029, 3.334, 8.979], [-2.762, 4.489, 8.979], [-12.94, 4.489, 8.979], [-8.776, 1.862, 10.695], [-18.968, 1.913, 10.68], [-3.689, 0.706, 10.684], [-13.873, 0.748, 10.693], [-1.009, 0.643, 10.849], [-11.178, 0.631, 10.865], [-6.089, 1.939, 10.812], [-16.27, 2.021, 10.878], [-8.143, 4.525, 11.412], [-18.318, 4.616, 11.362], [-3.048, 3.223, 11.427], [-13.216, 3.287, 11.381], [-0.375, 3.306, 11.494], [-10.526, 3.274, 11.5], [-5.446, 4.488, 11.454], [-15.623, 4.577, 11.547], [-1.328, 1.851, 13.317], [-11.444, 1.956, 13.321], [-6.424, 0.607, 13.153], [-16.574, 0.788, 13.333], [-3.765, 0.543, 13.396], [-13.864, 0.766, 13.413], [-8.769, 1.893, 13.455], [-18.989, 2.093, 13.356], [-0.813, 4.505, 13.83], [-10.76, 4.622, 13.751], [-5.767, 3.157, 13.669], [-15.933, 3.342, 13.947], [-3.2, 3.15, 14.204], [-13.193, 3.441, 14.067], [-8.132, 4.386, 14.254], [-18.484, 4.745, 14.041], [-2.27, 0.741, 16.032], [-0.047, 2.37, 16.023], [-4.595, 4.366, 16.086], [-9.113, 0.644, 16.111], [-6.911, 2.655, 16.137], [-11.447, 4.046, 16.297], [-15.862, 0.561, 16.026], [-13.706, 2.161, 16.144], [-18.091, 3.778, 16.193], [-2.241, 3.414, 16.231], [0.024, -0.265, 16.228], [-4.475, 1.844, 15.932], [-9.277, 3.221, 16.03], [-6.551, 0.399, 15.405], [-11.398, 1.424, 15.721], [-15.844, 3.161, 16.453], [-13.654, -0.426, 15.945], [-18.191, 1.221, 15.93], [-3.464, 2.447, 18.121], [-1.194, 4.205, 18.192], [-5.742, 0.741, 18.004], [-10.283, 2.351, 18.105], [-7.99, 4.177, 18.104], [-12.499, 0.629, 18.074], [-17.082, 2.264, 18.177], [-14.735, 4.192, 18.192], [-19.283, 0.677, 18.154], [-1.19, 1.592, 18.102], [-19.314, 3.278, 18.186], [-3.472, -0.136, 18.113], [-7.997, 1.608, 18.076], [-5.712, 3.32, 18.154], [-10.213, -0.23, 18.154], [-14.777, 1.504, 18.193], [-12.566, 3.199, 18.149], [-17.043, -0.269, 18.087], [-2.343, 0.676, 20.149], [-0.081, 2.414, 20.149], [-4.605, 4.152, 20.149], [-9.128, 0.676, 20.149], [-6.867, 2.414, 20.149], [-11.39, 4.152, 20.149], [-15.914, 0.676, 20.149], [-13.652, 2.414, 20.149], [-18.176, 4.152, 20.149], [-2.343, 3.283, 20.149], [-0.082, -0.194, 20.149], [-4.605, 1.545, 20.149], [-9.128, 3.283, 20.149], [-6.867, -0.194, 20.149], [-11.39, 1.545, 20.149], [-15.914, 3.283, 20.149], [-13.652, -0.194, 20.149], [-18.176, 1.545, 20.149], [-3.474, 2.414, 22.17], [-1.212, 4.152, 22.17], [-5.736, 0.676, 22.17], [-10.259, 2.414, 22.17], [-7.998, 4.152, 22.17], [-12.521, 0.676, 22.17], [-17.045, 2.414, 22.17], [-14.783, 4.152, 22.17], [-19.306, 0.676, 22.17], [-1.212, 1.545, 22.17], [-19.306, 3.283, 22.17], [-3.474, -0.194, 22.17], [-7.998, 1.545, 22.17], [-5.736, 3.283, 22.17], [-10.259, -0.194, 22.17], [-14.783, 1.545, 22.17], [-12.521, 3.283, 22.17], [-17.045, -0.194, 22.17]]}, "structure_relaxed_by_DFT": {"cell_angstrom": [[0.0, 5.215, 0.0], [-20.356, 0.0, 0.0], [0.0, 0.0, 27.67]], "elements": ["Si", "Si", "Si", "Si", "Hf", "Hf", "Hf", "Hf", "Hf", "Hf", "Hf", "Hf", "Si", "Si", "Si", "Si", "Si", "Si", "Si", "Si", "Hf", "Hf", "Hf", "Hf", "Hf", "Hf", "Hf", "Hf", "Si", "Si", "Si", "Si", "Si", "Si", "Si", "Si", "Hf", "Hf", "Hf", "Hf", "Hf", "Hf", "Hf", "Hf", "Si", "Si", "Si", "Si", "Si", "Si", "Si", "Si", "Hf", "Hf", "Hf", "Hf", "Hf", "Hf", "Hf", "Hf", "Si", "Si", "Si", "Si", "Al", "Al", "Al", "Al", "Al", "Al", "Al", "Al", "Al", "Ni", "Ni", "Ni", "Ni", "Ni", "Ni", "Ni", "Ni", "Ni", "Al", "Al", "Al", "Al", "Al", "Al", "Al", "Al", "Al", "Ni", "Ni", "Ni", "Ni", "Ni", "Ni", "Ni", "Ni", "Ni", "Al", "Al", "Al", "Al", "Al", "Al", "Al", "Al", "Al", "Ni", "Ni", "Ni", "Ni", "Ni", "Ni", "Ni", "Ni", "Ni", "Al", "Al", "Al", "Al", "Al", "Al", "Al", "Al", "Al", "Ni", "Ni", "Ni", "Ni", "Ni", "Ni", "Ni", "Ni", "Ni"], "positions_angstrom": [[-3.288, 1.847, 5.501], [-13.466, 1.847, 5.501], [-8.377, 0.76, 5.5], [-18.555, 0.76, 5.5], [-0.654, 1.968, 5.914], [-10.832, 1.968, 5.914], [-5.743, 0.638, 5.914], [-15.921, 0.638, 5.914], [-2.696, 4.55, 6.354], [-12.874, 4.55, 6.354], [-7.785, 3.272, 6.354], [-17.963, 3.272, 6.354], [-5.093, 3.299, 6.201], [-15.271, 3.299, 6.201], [-10.182, 4.522, 6.202], [-0.004, 4.522, 6.202], [-6.068, 1.926, 8.158], [-16.246, 1.926, 8.158], [-0.979, 0.681, 8.158], [-11.157, 0.681, 8.158], [-8.472, 0.647, 8.307], [-18.65, 0.647, 8.307], [-3.383, 1.96, 8.307], [-13.561, 1.96, 8.307], [-5.453, 4.559, 8.819], [-15.63, 4.559, 8.819], [-0.364, 3.264, 8.819], [-10.542, 3.264, 8.819], [-7.851, 3.334, 8.979], [-18.029, 3.334, 8.979], [-2.762, 4.489, 8.979], [-12.94, 4.489, 8.979], [-8.818, 1.85, 10.688], [-19.007, 1.894, 10.68], [-3.729, 0.707, 10.684], [-13.924, 0.75, 10.692], [-1.054, 0.649, 10.852], [-11.229, 0.635, 10.863], [-6.138, 1.924, 10.823], [-16.321, 1.999, 10.89], [-8.198, 4.514, 11.39], [-18.381, 4.601, 11.365], [-3.113, 3.222, 11.401], [-13.286, 3.293, 11.367], [-0.441, 3.3, 11.484], [-10.585, 3.293, 11.476], [-5.51, 4.472, 11.443], [-15.693, 4.561, 11.546], [-1.413, 1.847, 13.312], [-11.543, 1.941, 13.225], [-6.508, 0.598, 13.159], [-16.681, 0.785, 13.367], [-3.846, 0.536, 13.393], [-13.961, 0.755, 13.411], [-8.864, 1.883, 13.436], [-19.084, 2.077, 13.351], [-0.906, 4.493, 13.792], [-10.841, 4.602, 13.721], [-5.831, 3.149, 13.642], [-16.026, 3.338, 13.928], [-3.272, 3.149, 14.196], [-13.272, 3.424, 14.058], [-8.209, 4.368, 14.232], [-18.602, 4.725, 14.063], [-2.298, 0.742, 16.003], [-0.062, 2.389, 15.991], [-4.642, 4.378, 16.052], [-9.188, 0.651, 16.092], [-6.935, 2.673, 16.111], [-11.427, 4.132, 16.296], [-15.847, 0.564, 15.997], [-13.693, 2.153, 16.134], [-18.068, 3.744, 16.168], [-2.282, 3.428, 16.204], [0.061, -0.254, 16.133], [-4.519, 1.846, 15.92], [-9.294, 3.229, 16.015], [-6.632, 0.401, 15.388], [-11.393, 1.594, 15.475], [-15.822, 3.17, 16.428], [-13.642, -0.434, 15.905], [-18.173, 1.191, 15.847], [-3.47, 2.454, 18.079], [-1.192, 4.224, 18.125], [-5.759, 0.75, 17.972], [-10.295, 2.359, 18.068], [-7.977, 4.208, 18.051], [-12.488, 0.648, 18.046], [-17.078, 2.256, 18.13], [-14.725, 4.212, 18.151], [-19.282, 0.691, 18.091], [-1.194, 1.608, 18.058], [-19.317, 3.307, 18.153], [-3.481, -0.13, 18.077], [-8.015, 1.633, 18.037], [-5.718, 3.308, 18.129], [-10.204, -0.253, 18.178], [-14.768, 1.524, 18.176], [-12.565, 3.221, 18.117], [-17.037, -0.272, 18.052], [-2.343, 0.684, 20.105], [-0.081, 2.422, 20.105], [-4.605, 4.16, 20.105], [-9.128, 0.684, 20.105], [-6.867, 2.422, 20.105], [-11.39, 4.16, 20.105], [-15.914, 0.684, 20.105], [-13.652, 2.422, 20.105], [-18.175, 4.16, 20.105], [-2.343, 3.291, 20.105], [-0.081, -0.186, 20.105], [-4.605, 1.553, 20.105], [-9.128, 3.291, 20.105], [-6.867, -0.186, 20.105], [-11.39, 1.553, 20.105], [-15.914, 3.291, 20.105], [-13.652, -0.186, 20.105], [-18.176, 1.553, 20.105], [-3.474, 2.422, 22.126], [-1.212, 4.16, 22.126], [-5.736, 0.684, 22.126], [-10.259, 2.422, 22.126], [-7.998, 4.16, 22.126], [-12.521, 0.684, 22.126], [-17.045, 2.422, 22.126], [-14.783, 4.16, 22.126], [-19.306, 0.684, 22.126], [-1.212, 1.553, 22.126], [-19.306, 3.291, 22.126], [-3.474, -0.186, 22.126], [-7.998, 1.553, 22.126], [-5.736, 3.291, 22.126], [-10.259, -0.186, 22.126], [-14.783, 1.553, 22.126], [-12.521, 3.291, 22.126], [-17.045, -0.186, 22.126]]}, "run_times": ["search of a film's placings with PET-MAD (136 atoms): 104 s on 16 vCPUs (AMD EPYC).", "r²SCAN+rVV10 relaxation of a slab, 5 runs (64 to 136 atoms): 140 to 767 s each on 16 vCPUs (AMD EPYC, Intel Xeon)."]}